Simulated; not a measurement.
{"formula": "(C8H14N2)Br2", "space_group": "P-1", "property": "phonon spectrum", "method": {"name": "harmonic phonons by finite displacements in r²SCAN+rVV10", "program": "The DFT code for the forces and phonopy 4.13 for the interpolation, with our own scripts for the force constants and sums", "known_error": "In our tests of r²SCAN on insulators without moments, the highest optical frequency at Γ, without any longitudinal shift, was typically 1.3% from the measured one (91 crystals) and the entropy at 298 K 1.2% (62), with nine in ten within about 6 and 4%, but one soft polar mode was 30% too low."}, "notes": ["The force constants are from frozen waves at 8 distinct wavevectors, on a superlattice that is at least 8 Å across.", "The LO–TO splitting is from Born charges and ε∞ found by perturbation theory with r²SCAN.", "The optical frequencies at Γ are without the shift of the longitudinal modes.", "The sums over the modes are given whether or not the crystal survives to each temperature, and leave out anharmonicity and thermal expansion.", "The low modes, which move whole molecules or free atoms against one another, weren't tested against measurement.", "An instability between the calculated wavevectors could be missed, as could a weak one to a uniform strain.", "The Debye temperature is that of a Debye spectrum with the same mean frequency, and can lie far from the usual one, which rests on the sound waves.", "The dispersion's lines are in the reciprocal axes of the conventional cell, and run from Γ up to the wave that doubles the primitive cell. A point with * is interpolated, which is least sure for the lowest branches, and can make a real mode imaginary. At ζ = 0 the longitudinal modes have their shift for that direction. On a superlattice under 10 Å across, a low mode with * can be off by half or more, as one was in our test of HfVGe.", "Wavevectors q are in the reciprocal axes of the conventional cell.", "The remaining notes are on the crystal's structure and ground state.", "In a crystal of molecules, the gap in r²SCAN+rVV10 was typically 35 to 45% narrower than by G₀W₀ in our tests."], "caution": "Some of these results are doubtful; see the notes after them.", "values": {"has_imaginary_modes": null, "highest_frequency_cm-1": 3225, "optical_frequencies_at_gamma_cm-1": [62, 67, 73, 84, 92, 99, 105, 124, 132, 166, 168, 176, 226, 302, 334, 382, 401, 426, 437, 453, 554, 566, 650, 740, 767, 838, 858, 871, 876, 882, 965, 968, 986, 1001, 1045, 1076, 1108, 1122, 1134, 1146, 1212, 1234, 1238, 1326, 1327, 1367, 1377, 1396, 1398, 1454, 1482, 1485, 1486, 1500, 1541, 1610, 1619, 1630, 1630, 1647, 1657, 3058, 3058, 3066, 3080, 3120, 3120, 3138, 3140, 3156, 3163, 3166, 3170, 3189, 3191], "highest_longitudinal_frequency_at_gamma_cm-1": 3219, "frequencies_at_zone_boundary_cm-1": {"q = (0, 0, 1/2)": [26, 31, 49, 50, 67, 73, 85, 88, 100, 109, 126, 132, 153, 168, 179, 240, 301, 332, 386, 403, 426, 431, 454, 556, 569, 650, 739, 767, 839, 859, 871, 876, 883, 966, 969, 986, 1001, 1046, 1075, 1109, 1126, 1131, 1145, 1212, 1234, 1239, 1327, 1327, 1367, 1377, 1396, 1398, 1454, 1482, 1486, 1486, 1502, 1542, 1609, 1619, 1630, 1632, 1647, 1657, 3058, 3058, 3066, 3103, 3120, 3120, 3139, 3140, 3156, 3163, 3166, 3171, 3189, 3191], "q = (0, 1/2, 0)": [36, 37, 54, 57, 67, 72, 76, 94, 99, 110, 119, 127, 158, 193, 197, 226, 303, 336, 379, 401, 423, 439, 446, 555, 578, 654, 742, 767, 837, 859, 870, 875, 884, 964, 967, 992, 996, 1048, 1076, 1113, 1123, 1133, 1150, 1204, 1234, 1240, 1324, 1328, 1363, 1380, 1398, 1399, 1452, 1485, 1485, 1489, 1495, 1545, 1610, 1616, 1633, 1644, 1646, 1647, 3058, 3058, 3068, 3073, 3120, 3120, 3139, 3140, 3153, 3159, 3164, 3164, 3223, 3225], "q = (0, 1/2, 1/2)": [39, 41, 47, 56, 65, 69, 79, 86, 105, 109, 121, 134, 161, 174, 197, 239, 301, 336, 380, 400, 423, 442, 442, 556, 578, 654, 740, 767, 838, 859, 870, 874, 884, 964, 967, 991, 996, 1048, 1077, 1111, 1126, 1129, 1151, 1204, 1234, 1240, 1326, 1327, 1363, 1379, 1397, 1400, 1452, 1484, 1485, 1490, 1495, 1545, 1609, 1616, 1632, 1645, 1646, 1647, 3058, 3058, 3071, 3071, 3120, 3120, 3139, 3140, 3149, 3162, 3164, 3165, 3222, 3224], "q = (1/2, 0, 1/2)": [45, 50, 60, 67, 70, 78, 80, 102, 113, 116, 124, 146, 164, 179, 181, 231, 300, 326, 386, 392, 424, 428, 452, 548, 574, 651, 738, 764, 837, 862, 877, 878, 891, 961, 968, 987, 998, 1045, 1079, 1113, 1131, 1132, 1148, 1207, 1238, 1239, 1326, 1326, 1366, 1378, 1398, 1405, 1454, 1482, 1482, 1490, 1494, 1543, 1606, 1610, 1619, 1628, 1645, 1658, 3057, 3057, 3070, 3075, 3120, 3120, 3139, 3141, 3160, 3163, 3166, 3170, 3190, 3200], "q = (1/2, 0, 0)": [51, 58, 59, 61, 71, 77, 86, 90, 114, 116, 120, 146, 173, 179, 188, 221, 300, 326, 384, 393, 424, 433, 450, 547, 573, 651, 738, 764, 837, 862, 877, 879, 890, 961, 968, 986, 998, 1045, 1080, 1112, 1127, 1136, 1148, 1207, 1238, 1239, 1325, 1328, 1366, 1379, 1400, 1403, 1454, 1482, 1482, 1490, 1494, 1543, 1607, 1609, 1618, 1628, 1645, 1658, 3057, 3057, 3071, 3073, 3120, 3120, 3139, 3140, 3161, 3162, 3166, 3170, 3190, 3200], "q = (1/2, 1/2, 1/2)": [57, 62, 63, 65, 84, 84, 90, 94, 105, 122, 133, 138, 165, 168, 172, 229, 301, 327, 381, 392, 422, 436, 439, 548, 581, 652, 738, 764, 836, 866, 868, 873, 884, 963, 968, 989, 996, 1048, 1077, 1111, 1131, 1134, 1148, 1206, 1237, 1240, 1324, 1328, 1363, 1379, 1396, 1403, 1452, 1483, 1485, 1494, 1506, 1546, 1608, 1612, 1621, 1641, 1647, 1648, 3056, 3057, 3070, 3074, 3121, 3122, 3139, 3140, 3149, 3153, 3164, 3164, 3213, 3216], "q = (1/2, 1/2, 0)": [57, 58, 63, 69, 74, 88, 89, 97, 110, 121, 130, 136, 161, 170, 185, 219, 301, 327, 382, 393, 422, 437, 439, 546, 581, 652, 740, 764, 836, 866, 868, 875, 882, 962, 969, 989, 997, 1048, 1078, 1111, 1126, 1139, 1148, 1207, 1237, 1240, 1324, 1328, 1363, 1379, 1397, 1402, 1452, 1483, 1484, 1494, 1506, 1546, 1609, 1612, 1620, 1642, 1645, 1650, 3056, 3057, 3069, 3075, 3121, 3122, 3139, 3141, 3150, 3152, 3164, 3164, 3213, 3216]}, "dispersion_cm-1": {"(ζ, 0, 0)": {"ζ = 0": [0, 0, 0, 62, 67, 78, 84, 93, 99, 107, 124, 132, 167, 176, 188, 226, 302, 335, 382, 401, 426, 437, 454, 554, 568, 650, 741, 767, 838, 861, 873, 876, 882, 965, 968, 986, 1001, 1045, 1077, 1108, 1122, 1134, 1146, 1212, 1234, 1238, 1326, 1327, 1367, 1377, 1396, 1398, 1454, 1482, 1485, 1486, 1502, 1541, 1610, 1620, 1630, 1630, 1647, 1657, 3057, 3058, 3066, 3083, 3120, 3120, 3138, 3140, 3156, 3163, 3166, 3175, 3189, 3203], "ζ = 1/4*": [31, 33, 52, 62, 71, 81, 82, 91, 100, 117, 126, 133, 170, 176, 191, 224, 301, 330, 383, 396, 425, 435, 452, 550, 571, 651, 740, 765, 837, 861, 875, 878, 886, 963, 969, 986, 999, 1045, 1078, 1111, 1124, 1136, 1147, 1209, 1235, 1239, 1326, 1327, 1367, 1378, 1398, 1400, 1454, 1483, 1484, 1486, 1498, 1542, 1609, 1614, 1624, 1629, 1646, 1658, 3057, 3058, 3068, 3078, 3120, 3120, 3139, 3140, 3158, 3162, 3166, 3174, 3189, 3202], "ζ = 1/2": [51, 58, 59, 61, 71, 77, 86, 90, 114, 116, 120, 146, 173, 179, 188, 221, 300, 326, 384, 393, 424, 433, 450, 547, 573, 651, 738, 764, 837, 862, 877, 879, 890, 961, 968, 986, 998, 1045, 1080, 1112, 1127, 1136, 1148, 1207, 1238, 1239, 1325, 1328, 1366, 1379, 1400, 1403, 1454, 1482, 1482, 1490, 1494, 1543, 1607, 1609, 1618, 1628, 1645, 1658, 3057, 3057, 3071, 3073, 3120, 3120, 3139, 3140, 3161, 3162, 3166, 3170, 3190, 3200]}, "(0, ζ, 0)": {"ζ = 0": [0, 0, 0, 62, 67, 74, 84, 93, 99, 105, 124, 132, 167, 176, 205, 226, 303, 335, 382, 401, 426, 437, 453, 554, 566, 650, 740, 767, 838, 858, 874, 876, 882, 965, 969, 986, 1001, 1045, 1079, 1108, 1122, 1134, 1146, 1212, 1234, 1238, 1326, 1327, 1367, 1377, 1396, 1398, 1455, 1482, 1485, 1485, 1501, 1541, 1610, 1620, 1630, 1633, 1647, 1657, 3058, 3058, 3066, 3081, 3120, 3120, 3138, 3140, 3156, 3163, 3166, 3179, 3189, 3218], "ζ = 1/4*": [20, 32, 46, 65, 67, 68, 73, 90, 106, 112, 115, 127, 161, 185, 203, 226, 303, 335, 381, 401, 424, 437, 450, 554, 572, 652, 741, 767, 838, 859, 873, 875, 883, 964, 968, 988, 999, 1047, 1077, 1110, 1122, 1134, 1148, 1208, 1234, 1239, 1326, 1327, 1365, 1379, 1397, 1398, 1453, 1483, 1486, 1487, 1498, 1543, 1610, 1617, 1632, 1637, 1647, 1654, 3058, 3058, 3067, 3077, 3120, 3120, 3139, 3140, 3154, 3163, 3165, 3166, 3209, 3223], "ζ = 1/2": [36, 37, 54, 57, 67, 72, 76, 94, 99, 110, 119, 127, 158, 193, 197, 226, 303, 336, 379, 401, 423, 439, 446, 555, 578, 654, 742, 767, 837, 859, 870, 875, 884, 964, 967, 992, 996, 1048, 1076, 1113, 1123, 1133, 1150, 1204, 1234, 1240, 1324, 1328, 1363, 1380, 1398, 1399, 1452, 1485, 1485, 1489, 1495, 1545, 1610, 1616, 1633, 1644, 1646, 1647, 3058, 3058, 3068, 3073, 3120, 3120, 3139, 3140, 3153, 3159, 3164, 3164, 3223, 3225]}, "(0, 0, ζ)": {"ζ = 0": [0, 0, 0, 62, 67, 73, 84, 92, 99, 120, 124, 132, 166, 170, 176, 226, 302, 338, 382, 401, 426, 437, 453, 554, 570, 650, 740, 767, 838, 860, 872, 876, 882, 965, 970, 986, 1001, 1046, 1076, 1108, 1122, 1134, 1146, 1212, 1234, 1239, 1326, 1327, 1367, 1377, 1397, 1398, 1454, 1482, 1485, 1486, 1502, 1542, 1610, 1620, 1630, 1630, 1647, 1657, 3058, 3059, 3066, 3103, 3120, 3120, 3138, 3140, 3156, 3163, 3166, 3171, 3189, 3191], "ζ = 1/4*": [16, 19, 40, 58, 60, 69, 84, 96, 102, 112, 125, 132, 161, 167, 178, 234, 302, 335, 384, 402, 426, 434, 454, 555, 569, 650, 740, 767, 838, 860, 871, 876, 883, 966, 970, 986, 1001, 1046, 1076, 1109, 1123, 1133, 1146, 1212, 1234, 1239, 1326, 1327, 1367, 1377, 1396, 1398, 1454, 1482, 1485, 1486, 1502, 1542, 1610, 1619, 1630, 1631, 1647, 1657, 3058, 3059, 3066, 3103, 3120, 3120, 3139, 3140, 3156, 3163, 3166, 3171, 3189, 3191], "ζ = 1/2": [26, 31, 49, 50, 67, 73, 85, 88, 100, 109, 126, 132, 153, 168, 179, 240, 301, 332, 386, 403, 426, 431, 454, 556, 569, 650, 739, 767, 839, 859, 871, 876, 883, 966, 969, 986, 1001, 1046, 1075, 1109, 1126, 1131, 1145, 1212, 1234, 1239, 1327, 1327, 1367, 1377, 1396, 1398, 1454, 1482, 1486, 1486, 1502, 1542, 1609, 1619, 1630, 1632, 1647, 1657, 3058, 3058, 3066, 3103, 3120, 3120, 3139, 3140, 3156, 3163, 3166, 3171, 3189, 3191]}}, "density_of_states": {"bin_width_cm-1": 200, "percent_of_modes": [19, 6, 7, 4, 11, 8, 11, 8, 8, 0, 0, 0, 0, 0, 0, 16, 2]}, "mean_frequency_cm-1": 1245, "mean_frequency_by_element_cm-1": {"C": 853, "H": 1715, "N": 688, "Br": 77}, "debye_temperature_of_the_mean_frequency_K": 2388, "widest_gap_cm-1": 1398, "branch_groups": [{"branches": 12, "range_cm-1": [0, 146], "kinetic_energy_percent": {"Br": 47, "C": 37}}, {"branches": 3, "range_cm-1": [153, 206], "kinetic_energy_percent": {"N": 56, "H": 24, "C": 11}}, {"branches": 1, "range_cm-1": [219, 240], "kinetic_energy_percent": {"N": 54, "C": 23, "H": 20}}, {"branches": 1, "range_cm-1": [299, 303], "kinetic_energy_percent": {"C": 55, "H": 43}}, {"branches": 1, "range_cm-1": [326, 339], "kinetic_energy_percent": {"C": 42, "N": 35, "H": 23}}, {"branches": 2, "range_cm-1": [379, 403], "kinetic_energy_percent": {"C": 59, "H": 31, "N": 10}}, {"branches": 3, "range_cm-1": [422, 454], "kinetic_energy_percent": {"H": 71, "C": 28}}, {"branches": 1, "range_cm-1": [546, 556], "kinetic_energy_percent": {"C": 75, "H": 20}}, {"branches": 1, "range_cm-1": [566, 581], "kinetic_energy_percent": {"C": 60, "H": 31}}, {"branches": 1, "range_cm-1": [650, 654], "kinetic_energy_percent": {"C": 92}}, {"branches": 1, "range_cm-1": [738, 742], "kinetic_energy_percent": {"C": 68, "H": 31}}, {"branches": 1, "range_cm-1": [764, 767], "kinetic_energy_percent": {"C": 81, "H": 17}}, {"branches": 1, "range_cm-1": [836, 839], "kinetic_energy_percent": {"C": 81, "H": 17}}, {"branches": 4, "range_cm-1": [858, 891], "kinetic_energy_percent": {"H": 75, "C": 23}}, {"branches": 2, "range_cm-1": [961, 970], "kinetic_energy_percent": {"C": 50, "N": 30, "H": 20}}, {"branches": 2, "range_cm-1": [986, 1001], "kinetic_energy_percent": {"H": 71, "C": 27}}, {"branches": 1, "range_cm-1": [1045, 1048], "kinetic_energy_percent": {"C": 71, "H": 29}}, {"branches": 1, "range_cm-1": [1075, 1080], "kinetic_energy_percent": {"H": 69, "C": 27}}, {"branches": 1, "range_cm-1": [1108, 1114], "kinetic_energy_percent": {"H": 77, "C": 17}}, {"branches": 2, "range_cm-1": [1122, 1139], "kinetic_energy_percent": {"H": 68, "C": 20, "N": 12}}, {"branches": 1, "range_cm-1": [1145, 1151], "kinetic_energy_percent": {"H": 79, "C": 20}}, {"branches": 1, "range_cm-1": [1204, 1212], "kinetic_energy_percent": {"H": 88, "C": 12}}, {"branches": 2, "range_cm-1": [1234, 1241], "kinetic_energy_percent": {"C": 66, "H": 33}}, {"branches": 2, "range_cm-1": [1324, 1328], "kinetic_energy_percent": {"H": 67, "C": 25}}, {"branches": 1, "range_cm-1": [1363, 1367], "kinetic_energy_percent": {"H": 84, "C": 13}}, {"branches": 1, "range_cm-1": [1377, 1380], "kinetic_energy_percent": {"C": 71, "H": 27}}, {"branches": 2, "range_cm-1": [1396, 1405], "kinetic_energy_percent": {"H": 72, "C": 24}}, {"branches": 1, "range_cm-1": [1452, 1455], "kinetic_energy_percent": {"C": 63, "H": 36}}, {"branches": 4, "range_cm-1": [1482, 1506], "kinetic_energy_percent": {"H": 88}}, {"branches": 1, "range_cm-1": [1541, 1546], "kinetic_energy_percent": {"C": 64, "H": 36}}, {"branches": 6, "range_cm-1": [1606, 1658], "kinetic_energy_percent": {"H": 68, "C": 31}}, {"branches": 2, "range_cm-1": [3056, 3059], "kinetic_energy_percent": {"H": 95}}, {"branches": 2, "range_cm-1": [3065, 3106], "kinetic_energy_percent": {"H": 94}}, {"branches": 2, "range_cm-1": [3120, 3122], "kinetic_energy_percent": {"H": 90}}, {"branches": 2, "range_cm-1": [3138, 3141], "kinetic_energy_percent": {"H": 92}}, {"branches": 6, "range_cm-1": [3148, 3225], "kinetic_energy_percent": {"H": 92}}], "zero_point_energy_meV_per_atom": 231.5, "vibrational_free_energy_meV_per_atom": {"50 K": 231, "100 K": 230, "200 K": 223, "298 K": 214, "600 K": 167, "1000 K": 71}, "vibrational_entropy_J_per_K_mol_atoms": {"50 K": 1.7, "100 K": 4.1, "200 K": 7.9, "298 K": 10.9, "600 K": 18.8, "1000 K": 27.3}, "isochoric_heat_capacity_J_per_K_mol_atoms": {"50 K": 2.6, "100 K": 4.4, "200 K": 6.6, "298 K": 8.7, "600 K": 14.3, "1000 K": 18.6}, "isochoric_specific_heat_at_298_K_J_per_g_K": 0.758, "mean_on_site_force_constant_N_per_m": {"C": 795, "H": 236, "N": 931, "Br": 35}, "rms_displacement_along_one_axis_at_298_K_Å": null, "rms_displacement_along_one_axis_at_0_K_Å": null, "rms_displacement_by_axis_at_298_K_Å": null}, "structure": {"cell": {"a": 4.304, "b": 5.945, "c": 10.347, "alpha": 101.61, "beta": 100.13, "gamma": 96.54}, "sites": [["C", "2i", 0.039, 0.2371, 0.0553], ["C", "2i", 0.1193, 0.9189, 0.8848], ["C", "2i", 0.1573, 0.1566, 0.9409], ["C", "2i", 0.2499, 0.8344, 0.7617], ["H", "2i", 0.0863, 0.0274, 0.3635], ["H", "2i", 0.0733, 0.4218, 0.1003], ["H", "2i", 0.1195, 0.791, 0.5518], ["H", "2i", 0.1688, 0.3175, 0.3798], ["H", "2i", 0.2824, 0.278, 0.8946], ["H", "2i", 0.3117, 0.6603, 0.7563], ["H", "2i", 0.4585, 0.9547, 0.7593], ["N", "2i", -0.0121, 0.1788, 0.3651], ["Br", "2i", 0.3658, 0.7027, 0.3707]], "relaxed_in": "r²SCAN+rVV10", "starting_structure": "a measured one from the Crystallography Open Database"}, "ground_state": {"method": "r²SCAN+rVV10", "program": "dft", "energy_above_hull_meV_per_atom": 109, "magnetic_order": "none"}, "notes_on_the_results": {"notes": ["The zone's boundary is listed only where a wave doubles the cell. The softest mode there has 71% of its kinetic energy on Br, 12% on C and 12% on N. H moves furthest.", "A mode at Γ or on the zone's boundary is too soft, beside the calculation's noise, to be sure of its frequency or that it's real, so the displacements are unsettled and may be far off, and the sums at 50 to 200 K are less sure than the rest.", "The remaining notes are on the crystal's structure and ground state.", "Its volume ends 5% smaller than in the measured structure from which it began. The calculation leaves out thermal and zero-point expansion."]}, "run_times": {"this_property": ["r²SCAN+rVV10 single point, 352 runs: from 3 s (26 atoms, 48 k-points) to 27 s (52 atoms, 24 k-points) on 16 vCPUs, summing to 73 min.", "r²SCAN DFPT permittivity and Born charges with their ground state (26 atoms, 40 k-points, further k-points of its own for the field's response): 20 s on 16 vCPUs (Intel Xeon).", "phonopy, phonon spectrum and thermal properties from given force constants (26 atoms): 15 s on 4 vCPUs (AMD EPYC).", "phonopy, phonon density of states from given force constants (26 atoms): 7 s on 4 vCPUs (AMD EPYC).", "phonopy, phonon dispersion from given force constants (26 atoms): 2 s on 4 vCPUs (AMD EPYC).", "Together these used 20 vCPU-hours."]}}